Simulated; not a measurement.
{"formula": "K2WO4", "space_group": "C2/m", "property": "a structure, formation energy and energy above competing phases from up to four learned potentials", "method": {"name": "a look by learned potentials, starting from the crystal as relaxed in r²SCAN", "program": "UPET 0.3.1; MACE 0.3.16; ASE 3.30", "run_in": "the learned potential PET-MAD", "as_run": ["Learned potentials relaxed the crystal again, with its symmetry kept, so the structure and all values here come from their relaxations and not from DFT's. They give no moments and no gap. This is PET-MAD's structure."], "in_general": "Up to four learned potentials, and not DFT, relax the crystal, its elements and its likeliest competing phases: PET-MAD 1.6 and PET-OMATPES, which learned r²SCAN, and PET-OMat and MACE-MPA-0, which learned PBE. The first that suits it gives the values. None has dispersion or tells magnetic orders apart. For nine in ten dense, nonmagnetic crystals, volume was within 1% of r²SCAN's, and energy above competing phases within 25 meV per atom. ASE relaxes each structure, and our own scripts compare their energies. A gas is taken as a solid, with a fixed correction to r²SCAN's gas in the potentials that learned that functional."}, "notes": ["potential | learned from | space group | volume (Å³ per atom) | formation energy (eV per atom) | height above the lowest mixture (meV per atom) | height above the formula's lowest other listed structure (meV per atom)", "Fixed settings of the potentials' relaxations of a crystal and its competing phases, unless a run says otherwise: BFGS moves the atoms and the cell together, in steps of up to 0.15 Å, until the forces are under 0.003 eV/Å or ten energies in a row lie within 0.04 meV per atom. It stops after 300 steps, or fewer in a cell of over 20 atoms, and has then settled only if its energy moved by under 2 meV per atom in the last fifth of those steps."], "structure": {"cell": {"a": 12.377, "b": 6.088, "c": 7.536, "beta": 115.78}, "sites": [["K", "4i", 0.0084, 0, 0.2337], ["K", "4i", 0.3448, 0, 0.2528], ["W", "4i", 0.3244, 0, 0.774], ["O", "4i", 0.1674, 0, 0.6158], ["O", "4i", 0.4125, 0, 0.6394], ["O", "8j", 0.1424, 0.2615, 0.0749]], "relaxed_in": "r²SCAN", "starting_structure": "a measured one from the Crystallography Open Database"}, "values": {"volume_in_a_learned_potential_at_its_own_relaxed_structure_in_Å³_per_atom": 18.22, "formation_energy_in_a_learned_potential_at_its_own_relaxed_structures_in_eV_per_atom": -2.387, "energy_above_competing_phases_in_a_learned_potential_at_its_own_relaxed_structures_in_meV_per_atom": -111}, "notes_on_the_results": {"notes": ["Learned potentials relaxed the crystal again, with its symmetry kept, so the structure and all values here come from their relaxations and not from DFT's. They give no moments and no gap. This is PET-MAD's structure.", "Relaxed K₂WO₄: space group C2/m, 14 atoms in the primitive cell, 18.22 Å³ per atom, 4.25 g/cm³", "{\"group\": \"C2/m\", \"cell\": {\"a\": 12.379, \"b\": 6.075, \"c\": 7.532, \"beta\": 115.79}, \"sites\": [[\"K\", \"4i\", 0.0095, 0, 0.2349], [\"K\", \"4i\", 0.3445, 0, 0.252], [\"W\", \"4i\", 0.3241, 0, 0.7737], [\"O\", \"4i\", 0.1667, 0, 0.6175], [\"O\", \"4i\", 0.4118, 0, 0.6385], [\"O\", \"8j\", 0.1422, 0.2609, 0.0752]]}", "Neighbours: K1 has 8 O at 2.69 to 3.21 Å. K2 has 8 O at 2.66 to 3.21 Å. W has 4 O at 1.78 Å [WO₄ tetrahedron]. O1 has 1 W at 1.78 Å and 4 K (1 at 2.69, 1 at 2.85 and 2 at 3.21 Å). O2 has 1 W at 1.78 Å and 4 K (1 at 2.66, 1 at 2.76 and 2 at 3.21 Å). O3 has 1 W at 1.78 Å and 4 K (2 at 2.77, 1 at 2.89 and 1 at 2.93 Å). The shortest K–K distance is 3.44 Å and K–W 3.50 Å.", "PET-MAD | r²SCAN | C2/m | 18.22 | −2.387 | −111 | −14", "PET-OMATPES | r²SCAN | C2/m | 18.27 | −2.354 | −96 | −17", "PET-OMat | PBE | C2/m | 19.63 | not given | not given | −1", "MACE-MPA-0 | PBE | C2/m | 19.83 | not given | not given | −1", "Each potential's energies are on its own scale. It relaxed the elements too, and the listed phases that were likeliest to compete: 3 compounds of other formulas and 2 other structures of this formula. In PET-MAD the energy above these competing phases is −111 meV per atom, which is the height above the mixture.", "PET-OMat and MACE-MPA-0 learned the oxides and fluorides of W with a Hubbard U and the metal without, so those energies can't be compared. Given the above, the following numbers count as no result, and can be far off. PET-OMat gave a formation energy of −1.232 eV per atom and a height of −59 meV per atom above the lowest mixture. MACE-MPA-0 gave a formation energy of −1.186 eV per atom and a height of −72 meV per atom above the lowest mixture.", "In PET-MAD and PET-OMATPES, the lowest mixture is 52% K₂W₂O₇ (from the Materials Project, space group P2_1/c) and 48% K₄WO₅ (from the Materials Project, space group P-1), by atoms. In PET-OMat and MACE-MPA-0, it is 52% K₂W₂O₇ (from the Materials Project, space group Pbam, relaxed from P2_1/c) and 48% K₄WO₅ (from the Materials Project, space group P-1), by atoms. In PET-MAD and PET-OMATPES, the formula's lowest other listed structure is K₂WO₄ (structure by analogy, space group Pnma). In PET-OMat, it is K₂WO₄ (from the Materials Project, space group Cmcm, relaxed from P2_1/c). In MACE-MPA-0, it is K₂WO₄ (from the Materials Project, space group P2_1/m, relaxed from P2_1/c).", "Relaxing the crystal took 15 steps in PET-MAD, 18 steps in PET-OMATPES (from PET-MAD's result), 29 steps in PET-OMat and 33 steps in MACE-MPA-0."]}, "run_times": {"this_calculation": ["The learned potentials MACE-MPA-0, PET-MAD, PET-OMat and PET-OMATPES, relaxation in each, 11 runs: from 26 s (1 atom) to 1.7 min (60 atoms) on 4 vCPUs (AMD EPYC), summing to 10 min."]}}